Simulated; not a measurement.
{"formula": "CsK2InBr4", "space_group": "P2/m", "property": "spin–orbit splittings at the band edges", "method": {"name": "r²SCAN with spin–orbit coupling", "program": "dft", "known_error": "In our tests on 11 semiconductors with no atom heavier than tellurium, r²SCAN's split-off energies were typically 5% under the measured ones (in Carrier and Wei, arXiv:cond-mat/0403409), while its gaps are usually too narrow, and its spin splittings have had only one test against measurement (Sakano et al., arXiv:1205.3005)."}, "notes": ["The bands, and so the gap, were made self-consistent with spin–orbit coupling, with no atom moved.", "The crystal has an inversion, which with time reversal keeps every level twofold, so no band's spins are split.", "Coordinates of k are in the reciprocal axes of the conventional cell.", "The remaining notes are on the crystal's structure and ground state.", "The gap of a halide in r²SCAN+rVV10 is typically 25 to 35% too narrow, by our tests."], "values": {"r²SCAN_gap_without_the_coupling_eV": 3.47, "r²SCAN_gap_with_the_coupling_eV": 3.43, "valence_top_at": "zone-boundary point k = (0, 0, 0.5)", "conduction_bottom_at": "zone-boundary point k = (0.5, 0, 0)", "valence_spin_splitting_meV": 0, "valence_spin_splitting_coefficient_α_eV_Å": 0, "conduction_spin_splitting_meV": 0, "conduction_spin_splitting_coefficient_α_eV_Å": 0}, "structure": {"cell": {"a": 8.16, "b": 4.717, "c": 8.346, "beta": 109.01}, "sites": [["Cs", "1a", 0, 0, 0], ["K", "1f", 0, 0.5, 0.5], ["K", "1g", 0.5, 0, 0.5], ["In", "1e", 0.5, 0.5, 0], ["Br", "2m", 0.2577, 0, 0.7377], ["Br", "2n", 0.2697, 0.5, 0.2711]], "relaxed_in": "r²SCAN+rVV10", "starting_structure": "a calculated one from the Alexandria database"}, "ground_state": {"method": "r²SCAN+rVV10", "program": "dft", "energy_above_hull_meV_per_atom": 53, "magnetic_order": "none"}, "notes_on_the_results": {"notes": ["Without the coupling, neither edge is a threefold level that lies clear of the other bands, so no split-off energy is given."]}, "run_times": {"this_property": ["r²SCAN single point, 2 runs (8 atoms): 11 s (32 k-points) and 16 s (120 k-points) on 4 vCPUs (Intel Xeon).", "r²SCAN single point with band energies (8 atoms, 32 k-points, bands at 90 k-points): 12 s on 16 vCPUs (Intel Xeon).", "r²SCAN single point with band energies (8 atoms, 32 k-points, bands at 46 k-points): 16 s on 4 vCPUs (Intel Xeon).", "r²SCAN+SOC single point with band energies (8 atoms, 32 k-points, with a search for the band edges over many further k-points): 9 s on 16 vCPUs (Intel Xeon).", "Together these used 8.5 vCPU-minutes."]}}